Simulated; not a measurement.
{"formula": "Ta2Ru5P", "space_group": "Pbam", "property": "relaxed structure and formation energy", "method": {"name": "r²SCAN", "program": "dft", "known_error": "On alloys and other crystals with few anions or none in our tests, it missed measured formation enthalpies by 0.05 eV per atom and volumes by 1.5% on average. Its competing phases and elements may have used any of our builds. Put on one zero, their energies agreed within 0.13 meV per atom in nine of ten, but about one magnetic run in fifty ended in another state."}, "notes": ["A learned potential took the relaxation's first steps, and DFT finished it. No distortion of lower symmetry was looked for, except any that an order of spins or orbitals brings, so the crystal may be unstable against one.", "The values with spin–orbit coupling rest on a further run, with no atom moved. All the others leave it out.", "The hull is built from a list of measured and predicted phases of these elements, in the same method. Most of those were relaxed by a learned potential and then loosely by DFT, which in a few left the potential's cell as it was.", "In our tests the cohesive energies of 22 transition metals missed by 0.4 eV per atom on average, and a compound carries its elements' errors in proportion.", "The states at the Fermi level are averaged over about 0.1 eV.", "A label such as Ru1 counts that element's sites, in the structure's order.", "The formation energy is relative to bcc Ta, hcp Ru and black P (measured enthalpies usually start from red P or else from white P, which lies higher).", "Our list of phases has no other structure of this formula, so none was compared."], "values": {"formation_energy_eV_per_atom": -0.479, "energy_above_hull_meV_per_atom": 0, "cohesive_energy_eV_per_atom": 6.83, "band_gap_eV": 0.0, "states_at_fermi_level_per_eV_per_atom": 0.33, "unenhanced_sommerfeld_coefficient_mJ_per_K2_per_mol_of_atoms": 0.77, "density_g_per_cm3": 13.16, "volume_Å3_per_atom": 14.17, "magnetic_order": "none", "formation_energy_with_spin_orbit_eV_per_atom": -0.481, "band_gap_with_spin_orbit_eV": 0.0, "states_at_fermi_level_with_spin_orbit_per_eV_per_atom": 0.33, "dimensions_of_bonding": 3, "is_polar": false, "nearest_neighbours_Å": {"Ru–P": 2.45, "Ta–Ru": 2.64}, "neighbours": {"Ta": "10 Ru at 2.64 to 2.79 Å", "Ru1": "4 Ta at 2.64 Å, 2 P at 2.70 Å and 6 Ru (2 at 2.73 and 4 at 2.89 Å)", "Ru2": "2 P at 2.45 Å, 4 Ta (2 at 2.67, 1 at 2.73 and 1 at 2.79 Å) and 7 Ru at 2.83 to 2.89 Å", "Ru3": "1 P at 2.59 Å, 4 Ta (2 at 2.64 and 2 at 2.69 Å) and 7 Ru at 2.70 to 2.88 Å", "P": "8 Ru (4 at 2.45, 2 at 2.59 and 2 at 2.70 Å) [PRu₈ cube]"}, "shortest_distances_of_other_pairs_Å": {"Ta–Ta": 3.45}, "lowest_mixture_of_other_formulas": [{"formula": "TaRu2P", "space_group": "Pnma", "share_of_atoms": 0.5, "formation_energy_eV_per_atom": -0.668, "structure_is_by_analogy": true}, {"formula": "Ta3Ru5", "space_group": "Pbam", "share_of_atoms": 0.333, "formation_energy_eV_per_atom": -0.401, "structure_is_by_analogy": true}, {"formula": "Ru", "share_of_atoms": 0.167}], "energy_above_that_mixture_meV_per_atom": -12}, "structure": {"cell": {"a": 5.403, "b": 10.47, "c": 4.007}, "sites": [["Ta", "4g", 0.1591, 0.1429, 0], ["Ru", "2b", 0, 0, 0.5], ["Ru", "4g", 0.1704, 0.3975, 0], ["Ru", "4h", 0.0895, 0.7433, 0.5], ["P", "2d", 0, 0.5, 0.5]], "relaxed_in": "r²SCAN", "before_relaxation": {"source": "a guess, made by putting other elements into another crystal's structure, and relaxing or resizing it with learned potentials", "space_group": "Pbam", "cell": {"a": 5.397, "b": 10.27, "c": 4.114}, "sites": [["Ta", "4g", 0.1444, 0.1419, 0], ["Ru", "2b", 0, 0, 0.5], ["Ru", "4g", 0.1651, 0.3963, 0], ["Ru", "4h", 0.1112, 0.7293, 0.5], ["P", "2d", 0, 0.5, 0.5]]}}, "notes_on_the_results": {"notes": ["No lower state came from starting with parallel or opposed spins."]}, "run_times": {"relaxation_and_ground_state": ["The learned potential PET-MAD, first guess at the structure, which DFT may not use (16 atoms): 8 s on 4 vCPUs (AMD EPYC).", "r²SCAN single point, 3 runs (16 atoms): from 8 s (160 k-points, light settings) to 12 s (48 k-points, spin-polarised) on 4 vCPUs (AMD EPYC), summing to 30 s.", "r²SCAN single point, 10 runs: from 11 s (16 atoms, 140 k-points, spin-polarised, light settings) to 38 s (32 atoms, 80 k-points, spin-polarised, light settings) on 16 vCPUs (Intel Xeon), summing to 3.3 min.", "r²SCAN relaxation (16 atoms, 180 k-points, 9 steps): 23 s on 16 vCPUs (Intel Xeon).", "r²SCAN single point with band energies (16 atoms, 192 k-points, bands at 198 k-points): 23 s on 16 vCPUs (Intel Xeon).", "r²SCAN single point with density of states (16 atoms, 108 k-points, 864-point k-mesh for the density of states): 18 s on 16 vCPUs (Intel Xeon).", "r²SCAN+SOC single point with density of states (16 atoms, 108 k-points, 864-point k-mesh for the density of states): 72 s on 16 vCPUs (Intel Xeon).", "Together these used 92 vCPU-minutes."]}}